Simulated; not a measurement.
{"formula": "Ag2Au3S3", "space_group": "C2", "property": "Bader charges", "method": {"name": "r²SCAN+rVV10, with Bader's analysis of the density", "program": "our DFT code", "known_error": "In our tests on over 100 crystals, our DFT code's and VASP's mean charges of an element differed by 0.01 e in the median, and by about 0.3 e at most, in perchlorates, where our DFT code's match a calculation with all the electrons."}, "notes": ["A Bader charge is not an oxidation state: in a salt it's usually smaller, and in an alloy it also counts how the atoms share the space.", "Our own script averages the atoms' charges, and gives any maximum of the density on a bond between two like atoms of a non-metal or metalloid to those atoms.", "Electrons between the atoms, as in an electride, count as an atom's unless the density has a maximum there.", "The values leave out spin–orbit coupling."], "caution": "The crystal's structure or ground state is in some doubt; see the notes after the results.", "structure": {"cell": {"a": 9.759, "b": 7.425, "c": 4.895, "beta": 81.28}, "sites": [["Ag", "4c", 0.1882, 0, 0.6306], ["Au", "2a", 0, 0.232, 0], ["Au", "4c", 0.1358, 0.7026, 0.1004], ["S", "2b", 0, 0.7986, 0.5], ["S", "4c", 0.1791, 0.227, 0.2565]], "relaxed_in": "r²SCAN+rVV10", "starting_structure": "a calculated one from the Alexandria database"}, "values": {"mean_charges_e": {"Ag": 0.48, "Au": 0.13, "S": -0.44}, "mean_basin_volumes_Å3": {"Ag": 18.8, "Au": 24.9, "S": 21.0}}, "ground_state": {"method": "r²SCAN+rVV10", "program": "our DFT code", "energy_above_hull_meV_per_atom": 123, "magnetic_order": "none"}, "notes_on_the_results": {"notes": ["The remaining notes are on the crystal's structure and ground state.", "The crystal's relaxation moved far from the starting structure."]}, "run_times": {"this_property": ["Our DFT code, r²SCAN+rVV10 single point with Bader charges (8 atoms, 512 k-points): 21 s on 16 vCPUs (AMD EPYC)."]}}